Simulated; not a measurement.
{"formula": "Sr2LuIrO6", "space_group": "P2_1/c", "property": "orbital make-up of the electronic states", "method": {"name": "r²SCAN, with Löwdin's projections of the states", "program": "our DFT code", "known_error": "In our tests on 61 crystals, our DFT code and VASP agreed within 0.05 eV on a centre and 1 point on a share nine times in ten, but another choice of orbitals often changes a share by 10 to 60% of itself, and typically moves a centre by 0.1 eV, or by 0.3 for an early metal's d and 0.7 for a metal's p."}, "notes": ["Our DFT code projects the states on free atoms' orbitals, made orthogonal by Löwdin's method, and our own script averages over energy, so counts and shares are approximate.", "A shell's centre is the mean energy of the middle 80% of its filled states, over all its element's atoms, and its marks are the means around their 10% and 90% points. Its count includes its share of the bonds, so a formally empty shell has one too.", "What a shell has below the lowest energy that is counted, as in the 2s bands of N, O and F, is left out, so its count can be short.", "Energies are from the Fermi level, and states are counted down to −12 eV. A shell may have gaps between its marks, so its centre is a mean and needn't be a level. Weight in a distant band can pull a mark far out, and the centre too.", "Densities of states are of both spins, and are converged to about 5%, except beside narrow peaks and in dips. Those at the Fermi level are averaged over about 0.1 eV, so beside a steep edge they take in its tail.", "The rest of the states lies in shells that aren't named, such as most elements' outer s, or in no orbital, as between the atoms. Most metals' empty p shells aren't projected on, so their neighbours' counts and shares take in part of that weight.", "The empty d shell of Sr is projected on for the shares, and not for the counts.", "The d shells of Sr and Lu are wide enough to take in part of the neighbours' states, so their weight in the filled states and at the Fermi level can be too high.", "r²SCAN puts Lu's filled 4f levels too high, so their centre is too shallow.", "These states are calculated without spin–orbit coupling, which would split Ir 5d and Lu 4f.", "The remaining notes are on the crystal's structure and ground state.", "Without a U, r²SCAN can turn an insulating oxide or halide with moments into a metal.", "The magnetic orders were compared without spin–orbit coupling, which is strong on Ir, and can change which is lowest.", "r²SCAN can give a metal moments that are too large, or that the real one lacks, and can choose the wrong order."], "caution": "The crystal's structure or ground state is in some doubt; see the notes after the results.", "structure": {"cell": {"a": 5.744, "b": 5.744, "c": 9.919, "beta": 125.1}, "sites": [["Sr", "4e", 0.2566, 0.0278, 0.7511], ["Lu", "2a", 0, 0, 0], ["Ir", "2d", 0.5, 0, 0.5], ["O", "4e", 0.1993, 0.0107, 0.2626], ["O", "4e", 0.2641, 0.7068, 0.0327], ["O", "4e", 0.3287, 0.2301, 0.0338]], "relaxed_in": "r²SCAN", "starting_structure": "a calculated one from the Materials Project"}, "values": {"filled_shells": {"Lu 5d": {"electrons_per_atom": 1.4, "centre_eV": -4.13, "lower_mark_eV": -6.7, "upper_mark_eV": -1.7}, "Lu 4f": {"electrons_per_atom": 14.0, "centre_eV": -3.01, "lower_mark_eV": -3.5, "upper_mark_eV": -2.4}, "Ir 5d": {"electrons_per_atom": 6.3, "centre_eV": -4.7, "lower_mark_eV": -6.9, "upper_mark_eV": -0.5}, "O 2p": {"electrons_per_atom": 5.0, "centre_eV": -3.73, "lower_mark_eV": -6.4, "upper_mark_eV": -1.8}}, "states_at_the_fermi_level_per_eV_per_atom": 0.32, "mean_states_per_eV_per_atom_in_ranges_from_the_fermi_level": {"−1.5 to 0 eV": 0.26, "−0.3 to 0 eV": 0.23, "0 to 0.3 eV": 0.39, "0 to 1.5 eV": 0.13}, "shares_at_the_fermi_level_percent": {"Ir 5d": 55, "O 2p": 36, "Sr 4d": 3, "Lu 5d": 3, "Lu 4f": 1, "the rest": 3}, "states_at_the_fermi_level_per_eV_per_atom_of_its_element": {"Sr 4d": 0.046, "Lu 5d": 0.086, "Lu 4f": 0.028, "Ir 5d": 1.76, "O 2p": 0.19}}, "ground_state": {"method": "r²SCAN", "program": "our DFT code", "energy_above_hull_meV_per_atom": 0, "magnetic_order": "ferromagnetic"}, "notes_on_the_results": {"notes": ["Within 1.5 eV of the Fermi level the density of states, per eV and atom and averaged over about 0.1 eV, is highest (0.49) at −0.75 eV. It stays above half of that from −1.13 to −0.53 eV. Within 1.5 eV of the Fermi level it is lowest (0.000) at the upper end of that range.", "The remaining notes are on the crystal's structure and ground state.", "The gap depends on the magnetic order: on the k-points of the final runs in r²SCAN, an order with opposed spins at +18.1 meV per Ir has a gap of about 0.3 eV, where the given order has none.", "Spin–orbit coupling takes the ground state's density of states at the Fermi level from 0.32 to 0.24 per eV per atom.", "By the formula's charges, its Ir has four 5d electrons, and in an octahedron spin–orbit coupling usually leaves such an ion with no moment (J = 0). So the real crystal may well have no moments on Ir, and no order of them. In our tests K₂OsBr₆ and Ba₂YIrO₆ kept their moments even with the coupling, though both are really non-magnetic (Warzanowski et al., doi:10.1103/PhysRevB.108.125120, 2023; and Hammerath et al., arXiv:1707.06027, 2017)."]}, "run_times": {"this_property": ["Our DFT code, r²SCAN single point with density of states, 2 runs (20 atoms, 180 k-points, 1,152-point k-mesh for the density of states, spin-polarised): 2.9 to 3.1 min each on 16 vCPUs (AMD EPYC).", "Of these, the runs added for the analysis of the shells (methods run: r²SCAN) used 50 vCPU-minutes.", "Of these, the runs added for the analysis of the Fermi level (methods run: r²SCAN) used 47 vCPU-minutes.", "A calculation may also rest on runs that weren't added for it."]}}